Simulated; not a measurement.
{"step": "CH3C(CH)O* → CH3CCH* + O*", "face": "CoSi₂(111)", "about": "Part of a network of reactions for the thermal atomic layer deposition of CoSi2 on itself. The slab was cut from the crystal at rev-vdW-DF2's lattice (a = 5.349 Å), and is 10.7 Å thick, with its lowest 50% of atoms held and Si outermost. In rev-vdW-DF2 it had the lowest surface energy of 18 endings of 9 low-index faces that aren't polar, each in its smallest cell, at chemical potentials midway between those of the film's equilibria with its two neighbouring solids. In rev-vdW-DF2's tests of this slab with Cl, CO and an adatom, a finer k-mesh than the energies' moved an energy of adsorption by up to 0.02 eV (1.6%), a wider cell (where the site was the same) by 0.01 eV (1.2%), and more held layers by 0.09 eV (7.5%), where the percentages are of those energies' mean size.", "method": "Plane-wave PAW DFT in our DFT code. rev-vdW-DF2 made the structures and vibrations, from starts that learned potentials proposed, and r²SCAN+rVV10, optB88-vdW and RPBE are single points on those structures. optB88-vdW is close kin to rev-vdW-DF2, so their agreement shows little, and RPBE has no dispersion, so it binds large fragments too weakly. A star marks what is adsorbed. Each fragment is alone in its cell on a clean face, where a film that grows is crowded and rough. Energies are electronic, with no zero-point energy unless they say so. The slab is Co36Si72, with its lowest 54 atoms held, in a cell of 1.12 nm² by 27.5 Å, with a dipole correction. Its k-mesh is 2×2 shifted for structures and 3×3 shifted for energies, which are extrapolated from a Gaussian smearing of 0.2 eV. Each energy had a search for lower electronic states. rev-vdW-DF2's also tested for a magnet, and the other methods have spin only where it found one. Wavenumbers are with the slab held still, so by the reduced mass the stretch of a bond to one of its atoms is too low, by up to about half where that atom is much the lighter. Reactants and products are each at their lowest found, and apart, from runs that aren't among those timed here. Atoms count as bonded within 1.22 times the sum of their covalent radii plus 0.1 Å, and hollows of different stacking aren't told apart.", "search": "The learned potential PET-MAD began 18 scans and 40 guesses with the bonds half made, and refined the lowest, which it also tried at 24 other places. Another learned potential climbed from 32 copies of the lowest tops. DFT tried 4 of the lowest paths, and a lower one may exist. Moves between sites and conformers are taken to be faster than the step. One calculator jumped between all these structures, which is the likely cause of any warning on its trajectory's energy.", "known_errors": ["Against 15 barriers of small molecules on Ru, Rh, Ir and NiAl, derived from measurements (three are those of functionals that match molecular beams, one of them RPBE), the mean absolute error was 0.41 eV (46% of the mean size) in rev-vdW-DF2, 0.50 (55%) in r²SCAN+rVV10, 0.35 (39%) in optB88-vdW and 0.16 (18%) in RPBE. On average rev-vdW-DF2 put the 7 from the gas 0.56 eV (77%) too low, the 5 splittings on the surface 0.29 eV (31%) too low and the 3 recombinations 0.28 eV (22%) too high. In rev-vdW-DF2, 29 differences between them of over 0.2 eV (0.87 on average) were 58% off, and 86% had the right sign. So rev-vdW-DF2 missed our pass mark (0.2 eV and 25%, with differences under 50% off and 85% right in sign). RPBE met it. Trends between faces are barely tested. No measured case had a halogen, a precursor or a large ligand, or was on Mo or a silicide.", "A random 162 steps were searched again on PET-MAD alone, about three times as hard and from another seed. In rev-vdW-DF2 its top was over 0.1 eV lower (about 14% of a typical barrier) in 24, and that much higher in 11. Only 10 of the lower ones were converged saddles that lead to the products, and those were at most 0.5 eV lower.", "As a test of the program alone, VASP made r²SCAN+rVV10 single points on the same structures for 1099 steps of smaller fragments without spin. Its barriers differed from our DFT code's by a mean 0.004 eV (0.6% of their mean size), and by at most 0.03."], "outcome": "The top is a saddle that was converged on DFT's forces, with a negative curvature along its mode. DFT relaxations from its two sides gave the structures before and after it. Those could stop at 0.05 eV/Å, so either may be a shelf and no true minimum.", "top_above_the_reactants_eV": {"rev-vdW-DF2": 1.29, "r²SCAN+rVV10": 1.22, "optB88-vdW": 1.3, "RPBE": 1.5, "range": "0.28 eV, 21% of their mean size (0.08 eV without RPBE)"}, "reaction_energy_eV": {"rev-vdW-DF2": 0.14, "r²SCAN+rVV10": 0.08, "optB88-vdW": 0.09, "RPBE": 0.32, "range": "0.24 eV, 152% of their mean size (0.06 eV without RPBE)", "signs": "agree"}, "rates": {"about": "By transition-state theory, at kT/h over the highest in free energy of the top and the two sides, with no tunnelling, diffusion or count of equivalent paths. Where two fragments meet, a constant is per site, and is to be multiplied by both coverages. The adsorbate's atoms vibrate harmonically on a rigid slab, with imaginary modes and those under 50 cm⁻¹ raised to that, which understates the entropy of what is loosely bound.", "°C": [200, 300, 400], "forward": {"rev-vdW-DF2_zero_point_change_to_the_top_eV": -0.06, "rev-vdW-DF2_prefactor_over_the_top_at_300_°C_per_s": "1.8e+12", "log10_rate_constant_per_s": {"rev-vdW-DF2": [-0.9, 1.5, 3.1], "r²SCAN+rVV10": [-0.1, 2.1, 3.6], "optB88-vdW": [-1.0, 1.3, 3.0], "RPBE": [-3.1, -0.4, 1.5], "range": [3.0, 2.5, 2.1], "range_without_RPBE": [0.9, 0.8, 0.6]}}, "backward": {"rev-vdW-DF2_zero_point_change_to_the_top_eV": -0.02, "rev-vdW-DF2_prefactor_over_the_top_at_300_°C_per_s": "5.4e+12", "log10_rate_constant_per_s": {"rev-vdW-DF2": [0.6, 2.8, 4.3], "r²SCAN+rVV10": [0.8, 2.9, 4.4], "optB88-vdW": [0.0, 2.2, 3.8], "RPBE": [0.4, 2.6, 4.1], "range": [0.8, 0.7, 0.6], "range_without_RPBE": [0.8, 0.7, 0.6]}}}, "in_rev-vdW-DF2": {"apart": {"CH3C(CH)O*": "C to 1 Co and 1 Si; O to 1 Si", "CH3CCH*": "C to 1 Co and 1 Si (×2)", "O*": "O to 1 Co and 1 Si"}, "along_the_path": {"before": {"eV_against_the_top_on_the_structures_mesh": -1.33, "parting_C3–O8_Å": 1.32, "bonded": "C to 1 Co and 1 Si; O to 1 Si"}, "top": {"eV_against_the_top_on_the_structures_mesh": 0.0, "parting_C3–O8_Å": 1.92, "bonded": "C to 1 Co and 1 Si (×2); O to 1 Co and 1 Si"}, "after": {"eV_against_the_top_on_the_structures_mesh": -0.67, "parting_C3–O8_Å": 2.82, "bonded": "C to 1 Co and 1 Si (×2); O to 1 Co and 1 Si"}}, "at_the_top": {"bonds_to_the_slab_Å": {"C1–Si(s)": [1.85], "C1–Co(s)": [2.07], "C3–Co(s)": [2.02], "C3–Si(s)": [2.1], "O8–Si(s)": [1.67], "O8–Co(s)": [2.15]}, "own_bonds_Å": {"C1–H2": 1.1, "C1–C3": 1.4, "C3–C4": 1.5, "C4–H5": 1.1, "C4–H6": 1.1, "C4–H7": 1.1}, "bader_charge_e": -2.0, "bader_charges_e": {"C1": -0.78, "H2": 0.05, "C3": -0.26, "C4": 0.05, "H5": 0.02, "H6": 0.03, "H7": 0.05, "O8": -1.16}, "work_function_eV": {"clean": 5.15, "with_it": 4.71}, "d_band_centre_of_the_bonded_atoms_when_clean_eV": -1.26, "largest_move_of_a_slab_atom_Å": 0.24, "wavenumbers_cm-1": "335i 129 167 197 237 286 379 385 458 648 669 797 945 976 1022 1146 1325 1346 1408 1424 2935 2950 3003 3016", "structure_Å": "C1 0.00 0.00 1.34; H2 -0.47 0.73 2.02; C3 1.40 -0.02 1.41; C4 2.15 0.60 2.55; H5 1.64 1.52 2.85; H6 3.19 0.85 2.29; H7 2.17 -0.10 3.40; O8 2.48 -1.59 1.23; Co(s) 0.87 0.54 -0.46; Si(s) -1.15 -0.71 0.07; Si(s) 2.83 -0.55 -0.03; Co(s) 2.62 -2.79 -0.55"}}, "run_times": ["a search for a fragment's poses with the learned potential PET-MAD (116 atoms): 853 s on 16 vCPUs (AMD EPYC).", "a search for a step's saddles with the learned potential PET-MAD (116 atoms): 3,973 s on 16 vCPUs (AMD EPYC).", "rev-vdW-DF2 search for a saddle and its ends in our DFT code, with the learned potential PET-MAD choosing the steps, 2 runs (116 atoms): 956 to 1,314 s each on 16 vCPUs (AMD EPYC).", "rev-vdW-DF2 relaxation of a slab in our DFT code (108 atoms): 32 s on 16 vCPUs (AMD EPYC).", "rev-vdW-DF2 single point on a slab in our DFT code, with a search for lower electronic states, 3 runs (108 to 116 atoms): 19 to 434 s each on 16 vCPUs (AMD EPYC).", "r²SCAN+rVV10 single point on a slab in our DFT code, with a search for lower electronic states, 2 runs (108 to 116 atoms): 115 to 284 s each on 16 vCPUs (AMD EPYC).", "optB88-vdW single point on a slab in our DFT code, with a search for lower electronic states, 2 runs (108 to 116 atoms): 45 to 85 s each on 16 vCPUs (AMD EPYC).", "RPBE single point on a slab in our DFT code, with a search for lower electronic states, 2 runs (108 to 116 atoms): 34 to 77 s each on 16 vCPUs (AMD EPYC).", "searches for saddles and their ends with a learned potential, and not DFT (116 atoms): 29 s on one shared H100.", "rev-vdW-DF2 force constants of an adsorbate by finite differences in our DFT code, 2 runs (116 atoms): 523 to 570 s each on 16 vCPUs (AMD EPYC)."]}